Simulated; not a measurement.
{"formula": "Sc4MnGa3", "space_group": "R-3m", "property": "optical response and colour of a metal", "method": {"name": "r²SCAN", "program": "dft", "known_error": "In our tests on 21 metals, its reflectance near 633 nm missed the measured one by 4 percentage points in the median, but by 19 to 28 in copper, TiN and AuAl₂, and in an earlier test by 38 in VN."}, "notes": ["The spectrum is that of independent particles, without local fields or spin–orbit coupling. The free electrons' damping isn't calculated, but taken as 0.1 eV. The transitions between bands are smeared by 0.1 eV, and their lifetimes, which would smooth peaks and dips, are left out.", "A reflectance is a flat surface's at normal incidence, and the colour is that of its mirror reflection in daylight. They and ε are means over polarisations. The film is free-standing and has that mean ε, and the sunlight is AM1.5G. The sphere is far smaller than the wavelength, and a value for a range is a mean over photon energy.", "These are the figures of the magnetic order that is given, and can change much with that order. The plasma energy and colour can be far off if the moments are false.", "The lowest plasmon is taken as the first energy at which ε₁ rises through zero with an ε₂ under 2, or under 5 if that zero is sharp. The strongest peak of energy loss can lie far higher. Over 8 eV ε₁ often grazes zero, so the plasmon can be many eV wide, and another zero could have counted. Its energy hasn't been tested against measurement.", "The remaining notes are on the crystal's structure and ground state.", "r²SCAN can give a metal moments that are too large, or that the real one lacks, and can choose the wrong order."], "structure": {"cell": {"a": 4.728, "c": 23.409}, "sites": [["Sc", "6c", 0, 0, 0.1273], ["Sc", "6c", 0, 0, 0.3775], ["Mn", "3a", 0, 0, 0], ["Ga", "3b", 0, 0, 0.5], ["Ga", "6c", 0, 0, 0.2565]], "relaxed_in": "r²SCAN", "starting_structure": "a calculated one from the Alexandria database"}, "values": {"unscreened_plasma_energy_of_free_electrons_eV": 3.71, "least_unscreened_plasma_energy_over_polarisations_eV": 3.61, "polarisation_of_plasmon_and_onset": "none, as they are those of the mean ε", "lowest_plasmon_eV": 14.03, "interband_onset_eV": null, "reflectance_percent": {"450 nm": 51, "550 nm": 51, "633 nm": 49, "650 nm": 49}, "permittivity_at_633_nm": {"ε1": 6.0, "ε2": 20}, "interband_ε2": {"0.5 eV": 30, "0.75 eV": 24, "1 eV": 17, "1.25 eV": 16, "1.5 eV": 19, "2 eV": 20, "3 eV": 14, "5 eV": 8.5}, "colour_CIELAB": {"L*": 76, "a*": 0, "b*": 0, "C*": 0}, "sunlight_absorbed_by_an_opaque_piece_percent": 48, "daylight_through_a_10_nm_film_percent": 23, "width_of_hyperbolic_range_eV": 0.0, "absorption_of_a_small_sphere_in_water_um2_per_um3": {"400 to 700 nm": 14, "700 to 1350 nm": 6.6}, "mean_interband_ε2_from_800_to_2500_nm": 20}, "ground_state": {"method": "r²SCAN", "program": "dft", "energy_above_hull_meV_per_atom": 78, "magnetic_order": "ferromagnetic"}, "notes_on_the_results": {"notes": ["The free electrons' plasma energy is 3.71 eV (3.8 across c and 3.6 along c). The mean ε₁ first rises through zero at 1.09 eV, but with an ε₂ of 17 that is too damped to count as a plasmon. The lowest zero that is sharp, or has little loss, is the plasmon at 14.03 eV.", "Up to 8 eV, the mean ε₂ of the transitions between bands has a local peak of 20 at 2.1 eV. It is already over 1 at 0.3 eV, the lowest energy that is looked at, so no onset is given. A clear window, in which it stays under 1 just above the plasmon, is looked for only where the plasmon lies under 5 eV.", "The absorption of a small sphere of it in water has no strong, clear peak between 0.5 and 5 eV, but rises to 61 μm² per μm³ by 5 eV. The sphere's plasmon needs ε₁ near −3.5 and a small ε₂.", "From 1.07 eV to 1.15 eV, ε₁ is negative for one polarisation and positive for another, and that is the widest of several such stretches. But to count as hyperbolic it has to be larger in size than ε₂ in both, and no such range is 0.05 eV wide. Within that stretch it comes nearest at 1.09 eV, where ε is 1.1 + 15i across c and −1.7 + 20i along c."]}, "run_times": {"this_property": ["r²SCAN single point with independent-particle optics (8 atoms, 784 k-points, 122 bands, k·p interpolation between the k-points, spin-polarised): 67 s on 16 vCPUs (AMD EPYC)."]}}